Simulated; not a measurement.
{"material": "amorphous SiO₂/largely crystalline HfO₂ with an oxide layer of 75% B and 25% In", "family": "dipole layers between amorphous silica and largely crystalline hafnia", "design": {"dopant": "B", "codopant": "In", "share": 25}, "added_cations_1e14_per_cm2": {"B": 5.44, "In": 1.81}, "method": "Learned potentials made this structure. NEP89 quenched the two films, and PET-MAD relaxed them, and then, with every mass set to 25 u, melted the middle of the stack at 5000 K, held it at 3200 K for 4.5 ps, cooled it to 1400 K in 9 ps and then to 100 K, and relaxed it. r²SCAN at 500 eV (PAW, Γ point, dipole correction) then relaxed it for up to 12 steps, towards 0.12 eV/Å. Atoms tagged 0 stayed where the potentials put them, and those tagged 2 moved as one body. The undoped stacks' and crystalline oxides' values were calculated beforehand in the DFT code, with the same PAW files. A threshold shift is the vacuum step of a blank, which is the same stack with a layer of HfO₂, less this stack's.", "check_against_measurements": "This method missed its check: for six elements, differences between mean shifts were 0.32 V off, where 0.25 was allowed and predicting no change gives 0.44. That supports a large change's direction, and not its size. The other quantities are unchecked. No measured shift was compared for B. No measured shift was compared for In.", "limits": "There is no silicon channel, gate metal or fixed charge, and the layer was put at the interface by hand. The potentials have no explicit long-range electrostatics. PET-MAD's energies favour large dipoles more than r²SCAN's do, so it probably exaggerates differences between layers. The slab's free faces can set its gap. The melt's height is fixed by an assumed volume for each oxide, which the added thickness mostly repeats.", "note": "This is one small glass. Its step scatters from glass to glass by 0.6 to 1.2 V, depending on the layer, so only the mean of many is a prediction. A state's shares are as the DFT code divides it among the atoms, and another division would give other shares.", "zero_of_the_shifts": "The blank only adds HfO₂ to HfO₂, which should shift nothing, yet its vacuum step lies 0.26 ± 0.05 V from that of the stack with no layer, for an unknown cause. So the zero of these shifts is unsure by about that much, and those from the blank were mostly more negative than the measured ones. This layer's mean shift is negative from the blank and positive from the stack with no layer, so the calculation doesn't show which way it moves a threshold.", "threshold_shift_of_all_cells_V": {"mean": -0.153, "standard_error": 0.076, "cells": 126, "mean_from_the_stack_with_no_layer": 0.111}, "r2SCAN": {"vacuum_step_hafnia_less_silica_eV": 0.253, "slab_gap_eV": 2.179, "highest_filled_state_shares": {"Si": 0.0, "O": 0.96, "Hf": 0.04, "B": 0.0, "In": 0.0}, "lowest_empty_state_shares": {"Si": 0.01, "O": 0.49, "Hf": 0.04, "B": 0.02, "In": 0.44}, "threshold_shift_V": -2.036, "largest_force_left_eV_per_angstrom": 0.101, "dopants": {"B": {"effective_coordination_number": 2.96, "oxygen_bond_angstrom": 1.368, "share_of_its_oxygens_on_Si": 0.29, "share_of_its_oxygens_on_Hf": 0.43}, "In": {"effective_coordination_number": 4.64, "oxygen_bond_angstrom": 2.172, "share_of_its_oxygens_on_Si": 0.25, "share_of_its_oxygens_on_Hf": 0.75}}, "Si_O_Si_bridges": 42, "oxygens_on_one_Si": 12, "O_O_bonds": 0}, "structure_from_the_learned_potentials": {"cell_angstrom": [10.5, 10.5, 29.0], "elements": "Si Si Si O O Si O Si O O O O O Si O Si O Si O O O Si O O Si O O O O O Si Si Si O Si Si O Si O O O O Si O Si O O O O O Si Si O O O Si Si O O O Si O O Si O O O O O O O O O O Hf O Hf Hf Hf O O Hf O O O O O O Hf Hf O Hf Hf O O Hf Hf O O Hf Hf Hf O O O Hf O Hf O Hf Hf O O O O O Hf O O Hf O O O O O O O O O O Hf O O O O O Hf O O Hf O O O Hf B O B In In O O O O O O B O B O O B B O O", "tags": "01111111100001010101110111110010001100111110011111000000000100001001011121112222112112211221212212122121211122121112112211112121121122212122222111111111111111111111", "positions_angstrom": [[6.223, 4.49, 6.739], [6.255, 4.169, 9.877], [8.604, 2.504, 10.656], [3.384, 6.848, 13.115], [8.942, 7.292, 13.289], [1.593, 5.113, 10.939], [1.02, 4.969, 9.444], [10.459, 7.206, 12.562], [0.444, 5.843, 11.848], [4.187, 0.811, 6.089], [7.568, 8.087, 6.191], [6.368, 3.982, 8.267], [7.666, 4.291, 5.992], [3.521, 7.178, 17.649], [9.73, 7.758, 7.672], [4.803, 2.04, 11.676], [4.166, 2.169, 8.283], [7.3, 0.516, 12.253], [9.373, 4.705, 7.926], [8.518, 1.594, 12.011], [3.583, 2.362, 12.675], [1.202, 0.354, 13.053], [4.89, 8.663, 6.544], [0.784, 7.264, 13.961], [7.492, 8.06, 12.809], [6.057, 5.724, 10.105], [7.416, 7.707, 11.216], [6.917, 10.362, 10.845], [3.679, 10.112, 8.382], [10.27, 10.38, 7.399], [7.496, 0.162, 9.378], [9.988, 9.17, 8.413], [6.169, 7.696, 7.0], [6.127, 0.39, 8.564], [6.224, 7.313, 10.165], [3.512, 7.225, 11.545], [9.416, 6.224, 5.642], [9.2, 7.764, 6.137], [9.996, 3.214, 10.338], [2.986, 5.906, 10.763], [10.262, 10.349, 13.589], [10.444, 8.341, 11.411], [1.192, 9.124, 10.682], [8.571, 9.499, 9.09], [10.389, 3.931, 8.938], [4.888, 7.793, 10.931], [8.294, 1.565, 9.374], [7.588, 3.743, 10.679], [2.522, 8.418, 11.15], [7.652, 9.701, 13.134], [9.216, 4.729, 6.296], [3.746, 9.859, 6.762], [6.428, 7.874, 8.623], [5.076, 3.48, 6.134], [2.205, 9.547, 6.222], [0.645, 10.102, 6.066], [0.906, 2.618, 6.397], [0.977, 9.071, 9.033], [0.717, 1.18, 5.594], [5.147, 3.305, 10.716], [3.995, 2.358, 6.663], [5.842, 6.102, 6.701], [2.51, 2.918, 6.271], [4.596, 0.791, 9.045], [4.359, 0.878, 10.631], [0.59, 2.769, 8.017], [10.373, 3.712, 5.72], [1.235, 0.069, 11.434], [10.183, 8.895, 5.371], [7.973, 2.827, 15.705], [6.003, 1.455, 12.662], [0.985, 5.987, 16.003], [9.76, 4.722, 21.807], [2.786, 8.033, 18.797], [9.929, 6.232, 19.278], [9.989, 7.511, 17.743], [1.011, 0.587, 22.1], [6.26, 8.496, 23.197], [2.756, 3.249, 23.199], [6.26, 9.97, 21.808], [4.433, 5.879, 19.983], [9.755, 6.976, 15.493], [6.259, 1.997, 21.614], [4.557, 0.186, 20.015], [9.869, 4.726, 18.065], [4.508, 1.953, 23.572], [1.009, 1.958, 23.572], [5.957, 1.75, 17.864], [6.157, 10.315, 18.801], [9.759, 3.251, 23.199], [2.761, 9.972, 21.813], [8.596, 9.008, 17.502], [6.256, 3.248, 23.199], [3.448, 1.732, 15.734], [1.01, 7.206, 23.573], [9.762, 8.5, 23.201], [3.167, 10.191, 15.818], [2.76, 2.0, 21.614], [8.104, 6.062, 19.998], [4.509, 0.586, 22.099], [4.507, 5.834, 22.092], [2.9, 4.542, 19.464], [6.262, 7.246, 21.61], [1.26, 0.474, 19.89], [8.005, 1.953, 23.57], [0.534, 1.27, 18.257], [3.134, 7.842, 16.119], [6.151, 2.837, 19.537], [8.01, 7.203, 23.566], [1.009, 5.839, 22.096], [2.904, 9.95, 19.187], [1.005, 4.4, 23.626], [6.508, 4.602, 18.733], [4.971, 3.397, 15.382], [3.017, 5.625, 17.71], [4.508, 4.394, 23.62], [0.663, 4.153, 16.734], [1.167, 5.6, 19.988], [9.765, 2.002, 21.616], [2.76, 8.498, 23.199], [5.174, 7.275, 17.638], [2.586, 4.006, 15.329], [1.802, 0.064, 17.39], [6.85, 4.878, 15.365], [8.008, 4.395, 23.622], [4.26, 10.024, 17.636], [9.762, 9.972, 21.812], [4.242, 3.133, 19.645], [9.457, 0.186, 18.047], [6.258, 4.72, 21.807], [6.239, 6.491, 19.325], [9.227, 4.874, 15.435], [4.511, 7.201, 23.566], [2.758, 7.249, 21.612], [9.77, 7.252, 21.613], [7.215, 8.502, 18.949], [8.008, 5.834, 22.095], [1.602, 3.172, 18.232], [2.756, 4.722, 21.81], [8.009, 0.584, 22.099], [4.512, 9.643, 23.624], [8.008, 9.644, 23.625], [1.012, 9.648, 23.629], [2.731, 6.231, 14.866], [5.496, 4.71, 15.354], [7.906, 7.446, 16.197], [9.657, 10.216, 14.785], [5.897, 1.237, 15.902], [5.98, 8.142, 15.673], [7.386, 0.962, 19.803], [2.262, 10.147, 14.037], [1.297, 1.982, 13.139], [10.269, 2.326, 16.339], [8.839, 0.776, 15.194], [6.913, 9.971, 16.809], [9.078, 1.976, 15.75], [4.682, 5.773, 15.293], [3.579, 3.057, 15.469], [5.02, 10.019, 15.036], [6.319, 7.542, 13.723], [2.255, 2.709, 12.493], [8.027, 4.227, 15.522], [1.928, 3.742, 11.705], [9.76, 9.127, 15.581]]}, "structure_after_r2SCAN": {"cell_angstrom": [10.5, 10.5, 29.0], "elements": "Si Si Si O O Si O Si O O O O O Si O Si O Si O O O Si O O Si O O O O O Si Si Si O Si Si O Si O O O O Si O Si O O O O O Si Si O O O Si Si O O O Si O O Si O O O O O O O O O O Hf O Hf Hf Hf O O Hf O O O O O O Hf Hf O Hf Hf O O Hf Hf O O Hf Hf Hf O O O Hf O Hf O Hf Hf O O O O O Hf O O Hf O O O O O O O O O O Hf O O O O O Hf O O Hf O O O Hf B O B In In O O O O O O B O B O O B B O O", "tags": "01111111100001010101110111110010001100111110011111000000000100001001011121112222112112211221212212122121211122121112112211112121121122212122222111111111111111111111", "positions_angstrom": [[6.223, 4.49, 6.739], [6.272, 4.236, 9.863], [8.61, 2.577, 10.623], [3.368, 6.972, 12.954], [8.942, 7.491, 13.214], [1.554, 5.387, 10.834], [0.994, 5.013, 9.379], [10.448, 7.422, 12.481], [0.351, 6.055, 11.718], [4.187, 0.811, 6.089], [7.568, 8.087, 6.191], [6.368, 3.982, 8.267], [7.666, 4.291, 5.992], [3.592, 7.679, 17.444], [9.73, 7.758, 7.672], [4.793, 2.11, 11.644], [4.166, 2.169, 8.283], [7.292, 0.642, 12.243], [9.373, 4.705, 7.926], [8.486, 1.727, 11.993], [3.558, 2.516, 12.578], [1.194, 0.69, 12.839], [4.89, 8.663, 6.544], [0.809, 7.535, 13.835], [7.491, 8.216, 12.747], [5.996, 5.777, 10.133], [7.42, 7.785, 11.171], [6.929, 10.454, 10.846], [3.679, 10.112, 8.382], [10.27, 10.38, 7.399], [7.511, 0.193, 9.371], [9.988, 9.17, 8.413], [6.169, 7.696, 7.0], [6.127, 0.39, 8.564], [6.211, 7.365, 10.159], [3.471, 7.492, 11.439], [9.416, 6.224, 5.642], [9.2, 7.764, 6.137], [10.04, 3.223, 10.345], [2.802, 6.352, 10.501], [10.282, 10.634, 13.365], [10.471, 8.588, 11.373], [1.219, 9.354, 10.643], [8.571, 9.499, 9.09], [10.389, 3.931, 8.938], [4.888, 7.956, 10.84], [8.295, 1.609, 9.357], [7.648, 3.859, 10.609], [2.593, 8.819, 11.223], [7.702, 9.845, 13.111], [9.216, 4.729, 6.296], [3.746, 9.859, 6.762], [6.428, 7.874, 8.623], [5.076, 3.48, 6.134], [2.205, 9.547, 6.222], [0.645, 10.102, 6.066], [0.906, 2.618, 6.397], [0.977, 9.071, 9.033], [0.717, 1.18, 5.594], [5.192, 3.339, 10.673], [3.995, 2.358, 6.663], [5.842, 6.102, 6.701], [2.51, 2.918, 6.271], [4.596, 0.791, 9.045], [4.366, 0.918, 10.627], [0.59, 2.769, 8.017], [10.373, 3.712, 5.72], [1.189, 0.374, 11.219], [10.183, 8.895, 5.371], [8.012, 3.204, 15.402], [5.991, 1.571, 12.65], [1.026, 6.375, 15.917], [9.852, 5.312, 21.522], [2.856, 8.549, 18.572], [9.996, 6.631, 19.033], [10.04, 7.939, 17.526], [1.103, 1.177, 21.815], [6.352, 9.085, 22.912], [2.848, 3.839, 22.914], [6.352, 10.559, 21.522], [4.511, 6.416, 19.699], [9.787, 7.346, 15.406], [6.352, 2.587, 21.329], [4.637, 0.755, 19.742], [9.879, 5.105, 17.855], [4.6, 2.542, 23.287], [1.102, 2.547, 23.287], [6.04, 2.25, 17.596], [6.247, 10.848, 18.586], [9.852, 3.841, 22.914], [2.853, 10.562, 21.528], [8.656, 9.462, 17.317], [6.349, 3.838, 22.913], [3.483, 2.131, 15.51], [1.102, 7.795, 23.287], [9.855, 9.09, 22.916], [3.212, 10.578, 15.606], [2.852, 2.589, 21.328], [8.174, 6.595, 19.733], [4.602, 1.175, 21.813], [4.6, 6.424, 21.807], [2.994, 5.047, 19.218], [6.355, 7.836, 21.325], [1.34, 0.995, 19.646], [8.098, 2.542, 23.285], [0.596, 1.725, 18.018], [3.173, 8.297, 15.91], [6.258, 3.376, 19.245], [8.103, 7.792, 23.28], [1.101, 6.428, 21.811], [2.987, 10.462, 18.967], [1.098, 4.989, 23.34], [6.592, 5.131, 18.416], [5.016, 3.78, 15.117], [3.122, 6.122, 17.458], [4.6, 4.983, 23.335], [0.66, 4.524, 16.515], [1.266, 6.11, 19.702], [9.858, 2.591, 21.33], [2.853, 9.088, 22.914], [5.236, 7.798, 17.407], [2.622, 4.389, 15.122], [1.869, 0.525, 17.163], [6.9, 5.269, 15.109], [8.1, 4.985, 23.336], [4.34, 10.511, 17.395], [9.854, 10.562, 21.527], [4.354, 3.663, 19.357], [9.534, 0.622, 17.831], [6.351, 5.309, 21.522], [6.325, 7.003, 19.053], [9.271, 5.249, 15.22], [4.603, 7.79, 23.28], [2.851, 7.839, 21.327], [9.863, 7.841, 21.328], [7.262, 9.027, 18.742], [8.101, 6.424, 21.809], [1.655, 3.628, 17.991], [2.849, 5.311, 21.525], [8.102, 1.174, 21.814], [4.604, 10.232, 23.339], [8.101, 10.234, 23.339], [1.104, 10.237, 23.344], [2.772, 6.566, 14.786], [5.545, 5.096, 15.145], [7.929, 7.839, 16.069], [9.669, 10.56, 14.56], [5.917, 1.647, 15.663], [6.042, 8.604, 15.515], [7.497, 1.519, 19.525], [2.284, 10.548, 13.823], [1.226, 2.328, 12.891], [10.286, 2.7, 16.09], [8.883, 1.151, 14.925], [7.005, 10.451, 16.576], [9.112, 2.35, 15.482], [4.72, 6.138, 15.175], [3.625, 3.446, 15.248], [5.055, 10.408, 14.805], [6.266, 7.784, 13.627], [2.282, 3.015, 12.376], [8.068, 4.606, 15.266], [2.13, 4.155, 11.685], [9.768, 9.498, 15.384]]}, "run_times": ["melt and quench of 2 cells with the learned potential PET-MAD, 64 runs (164 atoms): 2,029 to 5,369 s each on 4 vCPUs (AMD EPYC, Intel Xeon).", "r²SCAN relaxation, 127 runs (164 atoms): 110 to 740 s each on 16 vCPUs (AMD EPYC, Intel Xeon).", "HSE06 single point, 4 runs (164 atoms): 589 to 679 s each on 16 vCPUs (AMD EPYC)."]}